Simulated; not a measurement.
{"formula": "C7H8ClNO2", "space_group": "P2_1/c", "property": "effective masses", "method": {"name": "r²SCAN+rVV10 without spin–orbit coupling or phonons, as the bare bands' conductivity masses, averaged over each edge's carriers at 300 K", "program": "The DFT code and BoltzTraP2 26.3.1"}, "notes": ["A carrier's mass is the harmonic mean over directions.", "The distance to the next band is the least at one k-point, among the states within 0.1 eV of the edge.", "Coordinates of k are in the reciprocal axes of the conventional cell.", "The remaining notes are on the crystal's structure and ground state.", "In a crystal of molecules, the gap in r²SCAN+rVV10 was typically 35 to 45% narrower than by G₀W₀ in our tests."], "caution": "Some of these results are doubtful; see the notes after them.", "structure": {"cell": {"a": 5.594, "b": 8.087, "c": 16.463, "beta": 98.12}, "sites": [["C", "4e", 0.0337, 0.123, 0.1311], ["C", "4e", 0.0752, 0.7119, 0.0157], ["C", "4e", 0.138, 0.1966, 0.0002], ["C", "4e", 0.1353, 0.6363, 0.0979], ["C", "4e", 0.1751, 0.7177, 0.3823], ["C", "4e", 0.194, 0.1142, 0.0741], ["C", "4e", 0.2287, 0.6983, 0.9562], ["H", "4e", 0.0464, 0.43, 0.2972], ["H", "4e", 0.0539, 0.0926, 0.2574], ["H", "4e", 0.2525, -0.0258, 0.2138], ["H", "4e", 0.2563, 0.19, 0.9535], ["H", "4e", 0.2955, 0.7237, 0.3361], ["H", "4e", 0.3574, 0.0411, 0.0875], ["H", "4e", 0.3452, 0.4844, 0.1622], ["H", "4e", 0.3913, 0.6244, 0.9678], ["O", "4e", 0.0236, 0.6739, 0.1542], ["O", "4e", 0.3152, 0.5302, 0.1049], ["N", "4e", 0.0791, 0.025, 0.2055], ["Cl", "4e", 0.414, 0.1411, 0.7683]], "relaxed_in": "r²SCAN+rVV10", "starting_structure": "a measured one from the Crystallography Open Database"}, "values": {"electron_mass_mₑ": 2.9, "electron_masses_by_direction_mₑ": {"at 22° from a": 1.9, "at 11° from [101]": 2.5, "along b": 10}, "electron_density_of_states_mass_mₑ": 3.0, "effective_density_of_conduction_states_at_300_K_per_cm3": 1.3e+20, "conduction_bottom_at": "zone-boundary point k = (0.5, 0, 0)", "distance_to_the_next_conduction_band_eV": 0.0, "hole_mass_mₑ": 8.4, "hole_masses_by_direction_mₑ": {"along b": 4.9, "at 2° from the normal to the ab plane": 11, "at 2° from a": 16}, "hole_density_of_states_mass_mₑ": 9.3, "effective_density_of_valence_states_at_300_K_per_cm3": 7.1e+20, "valence_top_at": "near k = (0, 0.43, 0)", "distance_to_the_next_valence_band_eV": 0.0}, "ground_state": {"method": "r²SCAN+rVV10", "program": "dft", "energy_above_hull_meV_per_atom": 168, "magnetic_order": "none"}, "notes_on_the_results": {"notes": ["The remaining notes are on the crystal's structure and ground state.", "Its volume ends 6% smaller than in the measured structure from which it began. The calculation leaves out thermal and zero-point expansion."], "on_the_method": {"known_error": "We have no test on crystals of molecules or on bands as narrow as its holes', whose masses depend strongly on the functional, and whose real carriers often hop as small polarons."}}, "run_times": {"this_property": ["r²SCAN+rVV10 single point with band energies, 6 runs (76 atoms, 16 k-points): from 10 s (bands at 1 k-point) to 3.3 min (bands at 320 k-points) on 16 vCPUs (Intel Xeon), summing to 8.4 min.", "BoltzTraP2, band interpolation and Boltzmann transport (76 atoms, 18 bands, 376 irreducible k-points): 5 s on 4 vCPUs (Intel Xeon).", "Together these used 2.3 vCPU-hours."]}}